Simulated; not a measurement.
{"series": "on α-cristobalite SiO₂(101) with 4.9 single silanols per nm²: M(NMe₂)₃ binds at O–H and loses NMe₂ as HNMe₂", "what_changes": "the central atom M", "about": "These values are gathered from the members' own records, and the series may have further members that aren't given here. A pair of members is compared in the methods that have both. The methods disagree on it if two put it in opposite orders, each by more than any stated margin, and it's otherwise too close to tell if one is within that margin. Signs are counted likewise. A percentage is null where the mean size is within the margin. Agreement between methods doesn't show that they're right.", "quantities": [{"quantity": "the largest rise on the whole way from the reactants to the products, any desorption included, in eV", "methods_and_checks": ["Plane-wave PAW DFT on slabs in VASP 6.6.1, with no zero-point terms. A learned potential proposed the structures, r²SCAN+rVV10 converged them, and any other method is a single point on those. This sort of step missed our check against measurements. Against 4 measured apparent activation energies, of silanes with silica's OH and of water with Al–CH₃, with zero-point terms added, r²SCAN+rVV10 was off by 0.27 eV on average (31% of their mean size), and too low in 2. On the same structures the error was 0.26 eV (30%) in HSE06-D3(BJ), 0.28 eV (33%) in rev-vdW-DF2, 0.48 eV (56%) in RPBE. Of 5 differences over 0.3 eV between those cases, r²SCAN+rVV10 had the right sign in 3, and was off by 0.45 eV (55%) on average. One reference was measured in supercritical CO₂, and one is our slope through two measured rates. No barrier of a metal precursor, or on a nitride, was checked. As a rough test of energies, one molecule's ligand exchanges in r²SCAN+rVV10 released this share of a whole cycle's measured heat, which includes the film's condensation: 72% for Al₂O₃. These checks, and any counts of repeated searches, are from calculations in our DFT code, another code. On our DFT code's structures for 81 cases, VASP's barriers and energies differed from that code's by a mean 0.016 eV in r²SCAN+rVV10 (1.4% of their mean size), by 0.009 eV or less in HSE06-D3(BJ) and RPBE (under 1%), and by 0.031 eV in rev-vdW-DF2 (3%). In the 38 quickest of 64 cases that were repeated whole, r²SCAN+rVV10's values differed by a median 0.013 eV (1%). But three of those searches ended with another path or site, and had values up to fourfold, or 1.5 eV, apart. RPBE has no dispersion term, so can put a state that dispersion binds, as it does a large adsorbed molecule, far too high. The methods' agreement is therefore also counted without it. A value “on a cluster” is a hybrid's on the slab, corrected to the named method on a cluster that is cut from it, and so isn't independent of that hybrid's."], "members": [{"member": "Al (monomer)", "note": "A path with no barrier was found. The rise from the adsorbed complex is unknown."}, {"member": "As", "note": "Its value was withheld."}, {"member": "B", "note": "Its own record lists a doubt.", "r²SCAN+rVV10": 0.5, "HSE06-D3(BJ)": 0.61, "rev-vdW-DF2": 0.47, "RPBE": 1.09, "ωB97M-V on a cluster": 0.5}, {"member": "Ga (monomer)", "note": "No saddle was found. Its own record lists a doubt.", "r²SCAN+rVV10": 0.0}, {"member": "In (monomer)", "note": "Other bonds changed too, so its value isn't this step's."}]}, {"quantity": "the adsorption energy, in eV", "methods_and_checks": ["Plane-wave PAW DFT on slabs in VASP 6.6.1, with no zero-point terms. A learned potential proposed the structures, r²SCAN+rVV10 converged them, and any other method is a single point on those. This sort of step missed our check against measurements. Against 4 measured apparent activation energies, of silanes with silica's OH and of water with Al–CH₃, with zero-point terms added, r²SCAN+rVV10 was off by 0.27 eV on average (31% of their mean size), and too low in 2. On the same structures the error was 0.26 eV (30%) in HSE06-D3(BJ), 0.28 eV (33%) in rev-vdW-DF2, 0.48 eV (56%) in RPBE. Of 5 differences over 0.3 eV between those cases, r²SCAN+rVV10 had the right sign in 3, and was off by 0.45 eV (55%) on average. One reference was measured in supercritical CO₂, and one is our slope through two measured rates. No barrier of a metal precursor, or on a nitride, was checked. As a rough test of energies, one molecule's ligand exchanges in r²SCAN+rVV10 released this share of a whole cycle's measured heat, which includes the film's condensation: 72% for Al₂O₃. These checks, and any counts of repeated searches, are from calculations in our DFT code, another code. On our DFT code's structures for 81 cases, VASP's barriers and energies differed from that code's by a mean 0.016 eV in r²SCAN+rVV10 (1.4% of their mean size), by 0.009 eV or less in HSE06-D3(BJ) and RPBE (under 1%), and by 0.031 eV in rev-vdW-DF2 (3%). In the 38 quickest of 64 cases that were repeated whole, r²SCAN+rVV10's values differed by a median 0.013 eV (1%). But three of those searches ended with another path or site, and had values up to fourfold, or 1.5 eV, apart. RPBE has no dispersion term, so can put a state that dispersion binds, as it does a large adsorbed molecule, far too high. The methods' agreement is therefore also counted without it. A value “on a cluster” is a hybrid's on the slab, corrected to the named method on a cluster that is cut from it, and so isn't independent of that hybrid's."], "members": [{"member": "Al (monomer)", "note": "Its own record lists a doubt. Its largest rise ends at a product far above its lowest.", "r²SCAN+rVV10": -1.62, "HSE06-D3(BJ)": -1.59, "rev-vdW-DF2": -1.48, "RPBE": -0.16, "ωB97M-V on a cluster": -1.63}, {"member": "As", "note": "Its own record lists a doubt.", "r²SCAN+rVV10": -0.98, "HSE06-D3(BJ)": -1.0, "rev-vdW-DF2": -0.9, "RPBE": 0.27, "ωB97M-V on a cluster": -1.01}, {"member": "B", "note": "Its own record lists a doubt.", "r²SCAN+rVV10": -0.83, "HSE06-D3(BJ)": -0.81, "rev-vdW-DF2": -0.75, "RPBE": 0.37, "ωB97M-V on a cluster": -0.81}, {"member": "Ga (monomer)", "note": "Its own record lists a doubt.", "r²SCAN+rVV10": -1.45, "HSE06-D3(BJ)": -1.4, "rev-vdW-DF2": -1.3, "RPBE": -0.04, "ωB97M-V on a cluster": -1.38}], "agreement": {"margin": 0.03, "all methods but RPBE and ωB97M-V on a cluster": {"on_each_member's_sign": {"agree": 4, "disagree": 0}, "on_each_pair's_order": {"agree": 6, "disagree": 0}}, "all methods": {"on_each_member's_sign": {"agree": 2, "disagree": 2}, "on_each_pair's_order": {"agree": 6, "disagree": 0}}, "HSE06-D3(BJ) against r²SCAN+rVV10": {"on_each_member's_sign": {"agree": 4, "disagree": 0}, "on_each_pair's_order": {"agree": 6, "disagree": 0}, "mean_difference": 0.02, "mean_absolute_difference_as_percent_of_the_mean_size": 2.5, "mean_absolute_difference_in_changes_between_members_as_percent_of_their_mean_size": 7.7}, "rev-vdW-DF2 against r²SCAN+rVV10": {"on_each_member's_sign": {"agree": 4, "disagree": 0}, "on_each_pair's_order": {"agree": 6, "disagree": 0}, "mean_difference": 0.112, "mean_absolute_difference_as_percent_of_the_mean_size": 9.2, "mean_absolute_difference_in_changes_between_members_as_percent_of_their_mean_size": 9.5}, "RPBE against r²SCAN+rVV10": {"on_each_member's_sign": {"agree": 2, "disagree": 2}, "on_each_pair's_order": {"agree": 6, "disagree": 0}, "mean_difference": 1.33, "mean_absolute_difference_as_percent_of_the_mean_size": 109.0, "mean_absolute_difference_in_changes_between_members_as_percent_of_their_mean_size": 33.1}, "ωB97M-V on a cluster against r²SCAN+rVV10": {"on_each_member's_sign": {"agree": 4, "disagree": 0}, "on_each_pair's_order": {"agree": 6, "disagree": 0}, "mean_difference": 0.0125, "mean_absolute_difference_as_percent_of_the_mean_size": 2.7, "mean_absolute_difference_in_changes_between_members_as_percent_of_their_mean_size": 11.6}}}, {"quantity": "the reaction energy, in eV", "methods_and_checks": ["Plane-wave PAW DFT on slabs in VASP 6.6.1, with no zero-point terms. A learned potential proposed the structures, r²SCAN+rVV10 converged them, and any other method is a single point on those. This sort of step missed our check against measurements. Against 4 measured apparent activation energies, of silanes with silica's OH and of water with Al–CH₃, with zero-point terms added, r²SCAN+rVV10 was off by 0.27 eV on average (31% of their mean size), and too low in 2. On the same structures the error was 0.26 eV (30%) in HSE06-D3(BJ), 0.28 eV (33%) in rev-vdW-DF2, 0.48 eV (56%) in RPBE. Of 5 differences over 0.3 eV between those cases, r²SCAN+rVV10 had the right sign in 3, and was off by 0.45 eV (55%) on average. One reference was measured in supercritical CO₂, and one is our slope through two measured rates. No barrier of a metal precursor, or on a nitride, was checked. As a rough test of energies, one molecule's ligand exchanges in r²SCAN+rVV10 released this share of a whole cycle's measured heat, which includes the film's condensation: 72% for Al₂O₃. These checks, and any counts of repeated searches, are from calculations in our DFT code, another code. On our DFT code's structures for 81 cases, VASP's barriers and energies differed from that code's by a mean 0.016 eV in r²SCAN+rVV10 (1.4% of their mean size), by 0.009 eV or less in HSE06-D3(BJ) and RPBE (under 1%), and by 0.031 eV in rev-vdW-DF2 (3%). In the 38 quickest of 64 cases that were repeated whole, r²SCAN+rVV10's values differed by a median 0.013 eV (1%). But three of those searches ended with another path or site, and had values up to fourfold, or 1.5 eV, apart. RPBE has no dispersion term, so can put a state that dispersion binds, as it does a large adsorbed molecule, far too high. The methods' agreement is therefore also counted without it. A value “on a cluster” is a hybrid's on the slab, corrected to the named method on a cluster that is cut from it, and so isn't independent of that hybrid's."], "members": [{"member": "Al (monomer)", "note": "Its own record lists a doubt. Its largest rise ends at a product far above its lowest.", "r²SCAN+rVV10": -2.18, "HSE06-D3(BJ)": -2.13, "rev-vdW-DF2": -2.0, "RPBE": -1.18}, {"member": "As", "note": "Its own record lists a doubt.", "r²SCAN+rVV10": -0.94, "HSE06-D3(BJ)": -1.03, "rev-vdW-DF2": -0.91, "RPBE": -0.38}, {"member": "B", "note": "Its own record lists a doubt.", "r²SCAN+rVV10": -0.75, "HSE06-D3(BJ)": -0.77, "rev-vdW-DF2": -0.64, "RPBE": -0.09}, {"member": "Ga (monomer)", "note": "Its own record lists a doubt.", "r²SCAN+rVV10": -1.65, "HSE06-D3(BJ)": -1.58, "rev-vdW-DF2": -1.46, "RPBE": -0.65}, {"member": "In (monomer)", "note": "Its own record lists a doubt.", "r²SCAN+rVV10": -2.04, "HSE06-D3(BJ)": -2.01, "rev-vdW-DF2": -1.84, "RPBE": -1.04}], "agreement": {"margin": 0.03, "all methods but RPBE": {"on_each_member's_sign": {"agree": 5, "disagree": 0}, "on_each_pair's_order": {"agree": 10, "disagree": 0}}, "all methods": {"on_each_member's_sign": {"agree": 5, "disagree": 0}, "on_each_pair's_order": {"agree": 10, "disagree": 0}}, "HSE06-D3(BJ) against r²SCAN+rVV10": {"on_each_member's_sign": {"agree": 5, "disagree": 0}, "on_each_pair's_order": {"agree": 10, "disagree": 0}, "mean_difference": 0.008, "mean_absolute_difference_as_percent_of_the_mean_size": 3.4, "mean_absolute_difference_in_changes_between_members_as_percent_of_their_mean_size": 9.8}, "rev-vdW-DF2 against r²SCAN+rVV10": {"on_each_member's_sign": {"agree": 5, "disagree": 0}, "on_each_pair's_order": {"agree": 10, "disagree": 0}, "mean_difference": 0.142, "mean_absolute_difference_as_percent_of_the_mean_size": 9.4, "mean_absolute_difference_in_changes_between_members_as_percent_of_their_mean_size": 10.6}, "RPBE against r²SCAN+rVV10": {"on_each_member's_sign": {"agree": 5, "disagree": 0}, "on_each_pair's_order": {"agree": 10, "disagree": 0}, "mean_difference": 0.844, "mean_absolute_difference_as_percent_of_the_mean_size": 55.8, "mean_absolute_difference_in_changes_between_members_as_percent_of_their_mean_size": 30.8}}}]}